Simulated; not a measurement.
{"formula": "Ca3MoO6", "space_group": "P2_1/c", "property": "spin–orbit splittings at the band edges", "method": {"name": "r²SCAN with spin–orbit coupling", "program": "dft", "known_error": "In our tests on 11 semiconductors with no atom heavier than tellurium, r²SCAN's split-off energies were typically 5% under the measured ones (in Carrier and Wei, arXiv:cond-mat/0403409), while its gaps are usually too narrow, and its spin splittings have had only one test against measurement (Sakano et al., arXiv:1205.3005)."}, "notes": ["The bands, and so the gap, were made self-consistent with spin–orbit coupling, with no atom moved.", "The crystal has an inversion, which with time reversal keeps every level twofold, so no band's spins are split.", "Coordinates of k are in the reciprocal axes of the conventional cell.", "The remaining notes are on the crystal's structure and ground state.", "The gap in r²SCAN is typically 20 to 30% too narrow, by our tests."], "caution": "The crystal's structure or ground state is in some doubt; see the notes after the results.", "values": {"r²SCAN_gap_without_the_coupling_eV": 2.78, "r²SCAN_gap_with_the_coupling_eV": 2.77, "valence_top_at": "zone-boundary point k = (0.5, 0, 0)", "conduction_bottom_at": "Γ", "valence_spin_splitting_meV": 0, "valence_spin_splitting_coefficient_α_eV_Å": 0, "conduction_spin_splitting_meV": 0, "conduction_spin_splitting_coefficient_α_eV_Å": 0}, "structure": {"cell": {"a": 5.513, "b": 5.812, "c": 9.677, "beta": 124.51}, "sites": [["Ca", "2a", 0, 0, 0], ["Ca", "4e", 0.2262, 0.0601, 0.7433], ["Mo", "2d", 0.5, 0, 0.5], ["O", "4e", 0.1657, 0.1752, 0.4493], ["O", "4e", 0.2608, 0.725, 0.4279], ["O", "4e", 0.3913, 0.0541, 0.2753]], "relaxed_in": "r²SCAN", "starting_structure": "a calculated one from the Alexandria database"}, "ground_state": {"method": "r²SCAN", "program": "dft", "energy_above_hull_meV_per_atom": 8, "magnetic_order": "none"}, "notes_on_the_results": {"notes": ["Without the coupling, neither edge is a threefold level that lies clear of the other bands, so no split-off energy is given.", "The remaining notes are on the crystal's structure and ground state.", "The crystal lies 8 meV per atom above another structure of this formula, one from Alexandria in space group R-3."]}, "run_times": {"this_property": ["r²SCAN+SOC single point with band energies (20 atoms, 36 k-points, with a search for the band edges over many further k-points): 5.2 min on 16 vCPUs (AMD EPYC)."]}}